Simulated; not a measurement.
{"formula": "CaZnO2", "space_group": "Pnma", "property": "surface energy and band edges", "of": {"face": "(1 0 1)", "termination": "Zn, with O at 0.58 Å beneath it as cut"}, "method": {"name": "r²SCAN on a slab, with HSE06 for the band edges that are marked so", "program": "dft", "known_error": "In our tests on ten faces, ionisation energies were on average 0.4 eV off in HSE06 and 0.8 in r²SCAN, and up to 1.1 and 1.7 too low (MgO), and seven faces' affinities 0.3 and 0.4 eV off on average, and up to 0.9 and 1.2; the surface energy is untested."}, "notes": ["The band edges are the crystal's own, and leave out the face's states in the gap.", "The cut parts a slightly buckled plane of atoms, and a face that ends in the whole plane can have very different values.", "The slab is bare and stoichiometric. A learned potential (PET-OMat) chose its cut and starting positions, from which r²SCAN relaxed it, with its middle held. A reconstruction may have been missed.", "The remaining notes are on the crystal's structure and ground state.", "The gap in r²SCAN is typically 20 to 30% too narrow, by our tests."], "caution": "Some of these results are doubtful; see the notes after them.", "values": {"surface_energy_J_per_m2": 1.05, "ionisation_energy_eV": 4.58, "electron_affinity_eV": 1.89, "ionisation_energy_hse06_eV": 5.18, "electron_affinity_hse06_eV": 1.43, "gap_at_face_eV": 2.46, "empty_surface_states_below_conduction_bottom_eV": 0.23, "tensile_surface_stress_averaged_over_directions_N_per_m": -0.4, "outer_atoms_move_out_from_slab_middle_A": {"Zn": -0.3}}, "structure": {"cell": {"a": 5.58, "b": 3.183, "c": 10.709}, "sites": [["Ca", "4c", 0.1255, 0.25, 0.1417], ["Zn", "4c", 0.3705, 0.25, 0.8887], ["O", "4c", 0.1081, 0.25, 0.7446], ["O", "4c", 0.2471, 0.25, 0.4803]], "relaxed_in": "r²SCAN", "starting_structure": "a calculated one from the Alexandria database", "slab": {"atoms": 80, "thickness_A": 24.7, "surface_cell": {"a": 3.18, "b": 12.08, "gamma": 90.0}}}, "ground_state": {"method": "r²SCAN", "program": "dft", "energy_above_hull_meV_per_atom": 34, "magnetic_order": "none"}, "notes_on_the_results": {"notes": ["The surface stress isn't converged with thickness: a thinner slab gives -0.7 N/m.", "The cut breaks 10.4 Ca–O (2.44 Å) and 5.2 Zn–O (1.95 Å) bonds per nm², besides 10.4 Zn–O (2.53 Å) contacts, for the two new faces together."]}, "run_times": {"this_property": ["The learned potential PET-OMat, first guess at the structure, which DFT may not use (16 atoms): 8 s on 4 vCPUs (Intel Xeon).", "The learned potential PET-OMat, screening and relaxations of candidate slabs, 3 runs (at most 128 atoms): from 34 s (1 face) to 9.3 min (13 faces) on 16 vCPUs, summing to 12 min.", "r²SCAN relaxation in a fixed cell, 6 runs (cell with vacuum): from 11 s (16 atoms, 18 k-points, 6 steps) to 67 s (80 atoms, 12 k-points, 6 steps) on 16 vCPUs (AMD EPYC), summing to 3.1 min.", "r²SCAN single point, 4 runs (cell with vacuum): from 15 s (32 atoms, 28 k-points) to 43 s (80 atoms, 14 k-points) on 16 vCPUs (AMD EPYC), summing to 99 s.", "r²SCAN single point, 8 runs: from 7 s (16 atoms, 12 k-points, cell with vacuum) to 31 s (32 atoms, 14 k-points, cell with vacuum) on 4 vCPUs (AMD EPYC), summing to 2.0 min.", "r²SCAN single point with band energies, 3 runs (cell with vacuum): from 30 s (32 atoms, 28 k-points, bands at 37 k-points) to 1.7 min (80 atoms, 14 k-points, bands at 23 k-points) on 16 vCPUs (AMD EPYC), summing to 3.1 min.", "r²SCAN single point with band energies, 2 runs (16 atoms, bands at 1 k-point): 10 s (48 k-points) and 10 s (32 k-points) on 4 vCPUs (AMD EPYC).", "HSE06 single point with band energies (16 atoms, 48 k-points, bands at 1 k-point): 19 s on 16 vCPUs (AMD EPYC).", "HSE06 single point, 3 runs (cell with vacuum): from 49 s (16 atoms, 12 k-points) to 5.9 min (32 atoms, 8 k-points) on 16 vCPUs (AMD EPYC), summing to 11 min.", "Together these used 8.7 vCPU-hours.", "These runs were for 3 cuts of its faces together."]}}